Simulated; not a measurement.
{"formula": "CsAcTa2O7", "space_group": "P4/mmm", "property": "spin–orbit splittings at the band edges", "method": {"name": "r²SCAN with spin–orbit coupling", "program": "dft", "known_error": "In our tests on 11 semiconductors with no atom heavier than tellurium, r²SCAN's split-off energies were typically 5% under the measured ones (in Carrier and Wei, arXiv:cond-mat/0403409), while its gaps are usually too narrow, and its spin splittings have had only one test against measurement (Sakano et al., arXiv:1205.3005)."}, "notes": ["The bands, and so the gap, were made self-consistent with spin–orbit coupling, with no atom moved.", "The crystal has an inversion, which with time reversal keeps every level twofold, so no band's spins are split.", "The remaining notes are on the crystal's structure and ground state.", "The gap in r²SCAN is typically 20 to 30% too narrow, by our tests."], "structure": {"cell": {"a": 3.916, "c": 11.51}, "sites": [["Cs", "1a", 0, 0, 0], ["Ac", "1b", 0, 0, 0.5], ["Ta", "2h", 0.5, 0.5, 0.2969], ["O", "1d", 0.5, 0.5, 0.5], ["O", "2h", 0.5, 0.5, 0.1426], ["O", "4i", 0, 0.5, 0.3322]], "relaxed_in": "r²SCAN", "starting_structure": "a calculated one from the Alexandria database"}, "values": {"r²SCAN_gap_without_the_coupling_eV": 2.87, "r²SCAN_gap_with_the_coupling_eV": 2.81, "valence_top_at": "M", "conduction_bottom_at": "Γ", "valence_spin_splitting_meV": 0, "valence_spin_splitting_coefficient_α_eV_Å": 0, "conduction_spin_splitting_meV": 0, "conduction_spin_splitting_coefficient_α_eV_Å": 0}, "ground_state": {"method": "r²SCAN", "program": "dft", "energy_above_hull_meV_per_atom": 0, "magnetic_order": "none"}, "notes_on_the_results": {"notes": ["Without the coupling, neither edge is a threefold level that lies clear of the other bands, so no split-off energy is given."]}, "run_times": {"this_property": ["r²SCAN+SOC single point with band energies (11 atoms, 50 k-points, with a search for the band edges over many further k-points): 2.3 min on 16 vCPUs (Intel Xeon)."]}}